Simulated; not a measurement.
{"property": "core-level binding energies and their shifts (XPS)", "surface": "bare cubic TaN(100), distorted", "species": "NMe3 (trimethylamine), adsorbed whole. Its N is bonded to 1 Ta of the surface.", "series": ["Core levels after adsorption of ammonia and the methylamines on bare cubic TaN(100), distorted, changing the number of methyl groups", "Core levels after adsorption of NMe3 on the bare (100) faces of cubic nitrides and carbides, changing the compound"], "slab": "The slab was cut from the bulk crystal, with 3 atomic layers. The lowest is held at the bulk's places. The best arrangements from annealing with the learned potential PET-MAD-S were at most 0.01 eV lower in DFT. Here its cell has 48 Ta, 49 N, 3 C and 9 H in all, on 1.54 nm², which makes 0.65 of the added species per nm². Real cubic TaN has vacancies. This perfect, thin slab distorts, which lifts one top N in four and lowers the energy by about 0.17 eV for each top Ta. That pattern is this cell's, not a measured one, and an adsorbate can change it. The clean face is metastable, as a rearranged form of a slab of 64 atoms lies about 0.9 eV lower in r²SCAN+rVV10.", "definition": "A binding energy is the energy that takes one electron out of that atom's core shell, with the other electrons relaxed and the nuclei held, as in the main line of an X-ray photoelectron spectrum (XPS). It counts from the Fermi level. For a shift from a gas, the clean face's work function is added. A shift is this line less the other, so that a positive one is a higher binding energy. Its initial-state part is the change in the depth of the shell's Kohn–Sham level without a hole, and its final-state part is the rest, which is negative where the hole is better screened. Satellites, multiplets and vibrations are left out.", "method": "Plane-wave PAW DFT in VASP 6.6.1, in r²SCAN, RPBE and PBEsol, all on that one structure, with a cutoff of 450 eV, real-space projectors, Gaussian smearing of 0.15 eV, a Γ-centred 3×3 mesh, and the Coulomb kernel cut off across the vacuum. The PAW files are Ta_pv, N_GW, C and H. Each energy is the difference of two self-consistent total energies, with and without the hole (ΔSCF). The hole is spherical and has no spin, and the rest of the core is frozen. The runs have no spin. The electron goes to the Fermi level. Our own classical correction, for a charge and its mirror image with the calculated dipole, takes out the repulsion of the hole's periodic images. Charges are Bader's, from critic2, and count the hole's own. They're only a rough guide to a shift, since a hole makes its atom's basin swell, and the border between two atoms of one element moves easily. So a species' gain of Bader electrons overstates what the hole draws from the slab, most of all where its atom is bonded to the surface. A bond here is a distance within about 0.4 Å of the sum of two covalent radii.", "scale": "The calculation gives only differences, so each functional is made to match one measured line of each element, which no shift depends on: N 1s at 405.52 eV in NH3 gas (as given by Jana and Herbert, 2023); C 1s at 290.84 eV in CH4 gas (as given by Wang and Chong, 2025); Ta 4f7/2 at 21.6 eV from the Fermi level in tantalum (as given by the X-Ray Data Booklet).", "known_errors": "Our lab check was on faces of metals, clean and with atoms or small molecules. r²SCAN missed 19 measured shifts of the substrate's own top atoms by 0.07 eV on average, or 20% of their mean size (RPBE by 0.06 eV and PBEsol by 0.06 eV), and by 0.1 at most, and had the right sign in 15 of the 15 of 0.2 eV or more. It missed 34 binding energies by 0.20 eV on average, or 0.05% (RPBE by 0.26 eV and PBEsol by 0.27 eV), and by 0.7 at most. In a change of those from one species or surface to another it missed by 0.29 eV, or 23% of the changes' mean size. That met our own marks. It had no case like this one, with such a species on this sort of substrate, so these values' errors may be larger. The scale of Ta is set in a metallic crystal, and carries over to other materials less well. On such scales r²SCAN's binding energies of gases were off from measurements by -0.1 to +0.1 eV for Sn, -1.2 to -0.3 eV for Ti, -1.1 to -0.3 eV for Cr, +0.3 to +0.4 eV for Fe and +0.2 to +0.9 eV for Co (at most 0.3%), and no other element was tested. A distance between such a line and another element's has that error too, and shifts between like compounds should be surer. On the molecules by which we chose the PAW files, r²SCAN's shifts differed on average from those of all-electron PySCF, whose whole core relaxes, by 0.04 eV for N (1%; 8 molecules; 0.02 eV in the final-state part alone), 0.05 eV for C (1%; 10 molecules; 0.03 eV in the final-state part alone) and 0.19 eV for Ta (6%; 3 molecules; 0.07 eV in the final-state part alone). In tests on Al, Cu or Ru, a line moved by 0.02 eV on average and 0.07 at most with the holes twice as far apart, at the same coverage (6 holes, in PBEsol); by 0.01 eV on average and 0.02 at most with a finer k-mesh (6 holes, in PBEsol); by 0.04 eV on average and 0.14 at most with a cutoff of 600 eV and exact projectors (6 holes, in r²SCAN). At the top of a tall species the holes' distance moved one by 0.11 eV. No thicker slab of a metal was tested. No shift of a surface species from a free molecule was checked against measurements, and such a one also has the error of the face's vacuum level. The lines are for this coverage, and include the field of the species in the other cells. In three PBEsol tests outside metals, a quarter of the coverage moved a line by 0.14 to 0.37 eV, or 14 to 27% of the species' change to the vacuum level. A line also depends on its structure: bonds 0.02 Å shorter moved one molecule's Hf 4f by 0.22 eV.", "substrate": {"about": "Its own lines are of a hole in a supercell of 128 atoms of the bulk crystal, at the slab's calculated lattice. The scales' crystals have lattices of their own, so even a pure metal's line can differ a little from the one that sets its scale.", "doubt": "Ta's levels in the clean slab's middle lie 0.8 eV higher than the bulk's, from the Fermi level in r²SCAN. So the slab is probably too thin, or too distorted, and its lines and shifts may be off by as much.", "binding_energy_eV": {"Ta 4f7/2": {"r²SCAN": 24.02, "RPBE": 23.92, "PBEsol": 23.89}, "N 1s": {"r²SCAN": 398.42, "RPBE": 398.45, "PBEsol": 398.64}}, "clean_face's_work_function_eV": {"r²SCAN": 3.28, "RPBE": 3.18, "PBEsol": 3.49}, "work_function_with_the_species_in_r²SCAN_eV": 2.66}, "lines": [{"line": "N 1s", "atom": "N1", "which_is": "N in NMe3, bonded to 3 C, and to Ta of the surface", "atoms_like_it_with_itself": 1, "bond_lengths_ang": {"C": [1.48, 1.48, 1.48], "surface Ta": [2.43]}, "height_over_the_clean_face's_outermost_heavy_atom_ang": 1.8, "doubt": "With a hole in every cell the work function is under 2 eV, so the species probably draws too many electrons. In one such test, putting the holes twice as far apart cut those by 30%, and the line by 0.11 eV.", "binding_energy_eV": {"r²SCAN": 401.53, "RPBE": 401.47, "PBEsol": 401.47}, "shifts": [{"from": "the substrate's own line", "eV": {"r²SCAN": 3.11, "RPBE": 3.02, "PBEsol": 2.83}, "initial-state_part_in_r²SCAN_eV": 1.31, "final-state_part_in_r²SCAN_eV": 1.8}, {"from": "free NMe3's N bonded to 3 C", "eV": {"r²SCAN": 0.06, "RPBE": -0.09, "PBEsol": 0.04}, "initial-state_part_in_r²SCAN_eV": 2.42, "final-state_part_in_r²SCAN_eV": -2.36}], "in_r²SCAN": {"bader_charge_without_and_with_the_hole_e": [-1.13, -1.14], "species'_gain_of_bader_electrons_with_the_hole": 0.35, "correction_for_the_hole's_images_already_included_eV": -0.03}}, {"line": "C 1s", "atom": "C2", "which_is": "C in NMe3, bonded to 3 H and N", "atoms_like_it_with_itself": 3, "bond_lengths_ang": {"H": [1.09, 1.09, 1.1], "N": [1.48]}, "height_over_the_clean_face's_outermost_heavy_atom_ang": 2.4, "doubt": "With a hole in every cell the work function is under 2 eV, so the species probably draws too many electrons. In one such test, putting the holes twice as far apart cut those by 30%, and the line by 0.11 eV.", "binding_energy_eV": {"r²SCAN": 286.86, "RPBE": 286.74, "PBEsol": 286.62}, "shifts": [{"from": "free NMe3's C bonded to 3 H and N", "eV": {"r²SCAN": -1.13, "RPBE": -1.3, "PBEsol": -1.18}, "initial-state_part_in_r²SCAN_eV": 1.26, "final-state_part_in_r²SCAN_eV": -2.39}], "in_r²SCAN": {"bader_charge_without_and_with_the_hole_e": [0.28, -0.82], "species'_gain_of_bader_electrons_with_the_hole": 0.45, "range_of_the_like_atoms'_initial-state_shifts_from_this_one_eV": [-0.04, 0.06], "correction_for_the_hole's_images_already_included_eV": -0.02}}, {"line": "Ta 4f7/2", "atom": "Ta3", "which_is": "surface Ta bonded to 5 N, and to N of the species", "atoms_like_it_with_itself": 1, "bond_lengths_ang": {"N": [2.18, 2.21, 2.21, 2.22, 2.35], "species N": [2.43]}, "height_over_the_clean_face's_outermost_heavy_atom_ang": -0.6, "binding_energy_eV": {"r²SCAN": 23.93, "RPBE": 23.79, "PBEsol": 23.76}, "shifts": [{"from": "the substrate's own line", "eV": {"r²SCAN": -0.09, "RPBE": -0.13, "PBEsol": -0.13}, "initial-state_part_in_r²SCAN_eV": -0.17, "final-state_part_in_r²SCAN_eV": 0.08}], "in_r²SCAN": {"bader_charge_without_and_with_the_hole_e": [1.89, 1.4], "correction_for_the_hole's_images_already_included_eV": 0.0}}], "agreement_of_the_functionals": {"shifts_whose_sign_they_agree_on": 2, "shifts_whose_sign_they_disagree_on": 0, "other_shifts_within_0.1_eV_of_zero_in_one_or_more": 2, "their_mean_span": "0.16 eV, or 14% of the shifts' mean size"}, "clean_face's_top_atoms'_binding_energies_in_r²SCAN_eV": ["N bonded to 5 Ta, 0.0 Å deep: 397.65", "Ta bonded to 5 N, 0.7 Å deep: 23.85", "N bonded to 5 Ta, 0.6 Å deep: 397.33"], "structure": {"about": "In Å, with z along the outward normal. The atoms with lines are numbered, and the rest of the species and the slab's nearest atoms follow.", "cell_ang": [[12.409, 0.0, 0.0], [0.0, 12.409, 0.0], [0.0, 0.0, 19.0]], "atoms": ["N1 0.00 0.00 0.00", "C2 1.04 -0.90 0.53", "Ta3 -0.08 -0.10 -2.43", "C -1.29 -0.41 0.60", "C 0.31 1.36 0.48", "H -2.07 0.27 0.26", "H -1.53 -1.42 0.30", "H -1.23 -0.35 1.69", "H 1.27 1.68 0.08", "H 0.34 1.38 1.58", "H -0.48 2.05 0.16", "H 0.85 -1.92 0.19", "H 1.04 -0.87 1.62", "H 2.02 -0.59 0.16", "N -1.66 1.37 -2.09", "N -1.50 -1.78 -2.20", "N 1.58 1.35 -2.41", "N 0.01 -0.38 -4.63", "N 1.58 -1.76 -2.42", "Ta -1.39 1.33 -4.47", "Ta -0.09 2.82 -2.54", "Ta -3.04 -0.24 -2.55", "Ta 3.26 -0.33 -2.52", "Ta 1.42 1.33 -4.62", "Ta -1.68 -1.75 -4.53", "Ta -0.12 -3.44 -2.51", "Ta 1.71 -1.74 -4.63", "N -1.51 4.45 -2.14", "N 4.68 -1.76 -1.80", "Ta 3.24 3.01 -2.51"]}, "run_times": ["the ground state of a slab in VASP, in PBEsol and then RPBE and then r²SCAN (109 atoms): 1,965 s on 16 vCPUs (AMD EPYC).", "a core hole of a slab in VASP, in PBEsol and then RPBE and then r²SCAN, 3 runs (109 atoms): 2,403 to 3,717 s each on 16 vCPUs (AMD EPYC, Intel Xeon)."]}